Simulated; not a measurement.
{"formula": "C5H12Br3Cu2N", "space_group": "P-1", "property": "effective masses", "method": {"name": "r²SCAN+rVV10 without spin–orbit coupling or phonons, as the bare bands' conductivity masses, averaged over each edge's carriers at 300 K", "program": "The DFT code and BoltzTraP2 26.3.1", "known_error": "We have no test on bands as narrow as its holes', whose masses depend strongly on the functional, and whose real carriers often hop as small polarons, while in our tests the electrons' masses of 12 semiconductors were 8% off HSE06's."}, "notes": ["A carrier's mass is the harmonic mean over directions.", "The distance to the next band is the least at one k-point, among the states within 0.1 eV of the edge.", "A density-of-states mass gives the effective density of states at 300 K, and can lie under the conductivity mass where a band isn't parabolic.", "Values are capped at 50 mₑ. A heavier mass is only rough, and the interpolation's noise can make it far too light.", "The remaining notes are on the crystal's structure and ground state.", "r²SCAN binds monovalent Cu in halides too weakly against divalent Cu and the metal, by 0.3 to 0.5 eV for each Cu atom in our tests against measurement. So it makes the real CuCl, CuBr and CuI unstable, and halides with less Cu too stable.", "r²SCAN+rVV10 puts Cu's and Ag's filled d levels too high, so such a compound's gap is typically 0.6 to 1.1 eV too narrow, and can close."], "values": {"electron_mass_mₑ": 0.72, "electron_masses_by_direction_mₑ": {"at 15° from [110]": 0.48, "at 20° from the normal to the bc plane": 0.65, "at 4° from the normal to the ab plane": 1.8}, "electron_density_of_states_mass_mₑ": 0.77, "effective_density_of_conduction_states_at_300_K_per_cm3": 1.7e+19, "conduction_bottom_at": "Γ", "distance_to_the_next_conduction_band_eV": 1.18, "hole_mass_mₑ": 15, "hole_masses_by_direction_mₑ": {"at 4° from [1−10]": 6.6, "at 11° from [110]": 23, "normal to the ab plane": "over 50"}, "hole_density_of_states_mass_mₑ": 12, "effective_density_of_valence_states_at_300_K_per_cm3": 1e+21, "valence_top_at": "Γ", "distance_to_the_next_valence_band_eV": 0.0}, "structure": {"cell": {"a": 6.245, "b": 8.168, "c": 10.488, "alpha": 74.66, "beta": 88.91, "gamma": 84.34}, "sites": [["N", "2i", 0.1877, 0.271, 0.2285], ["H", "2i", 0.0456, 0.1702, 0.5529], ["H", "2i", 0.0556, 0.8654, 0.6682], ["H", "2i", 0.0714, 0.647, 0.6685], ["H", "2i", 0.1035, 0.3075, 0.1405], ["H", "2i", 0.1971, 0.4508, 0.473], ["H", "2i", 0.2627, 0.071, 0.4819], ["H", "2i", 0.2292, 0.5249, 0.2173], ["H", "2i", 0.2762, 0.1575, 0.2279], ["H", "2i", 0.3887, 0.2983, 0.5711], ["H", "2i", 0.4387, 0.4164, 0.1462], ["H", "2i", 0.4353, 0.7541, 0.6307], ["H", "2i", 0.4481, 0.5346, 0.6404], ["Cu", "2i", -0.0287, 0.881, 0.1073], ["Cu", "2i", 0.4479, 0.1277, 0.9002], ["C", "2i", 0.0366, 0.2366, 0.3429], ["C", "2i", 0.1609, 0.1913, 0.472], ["C", "2i", 0.2999, 0.3323, 0.4778], ["C", "2i", 0.3327, 0.4058, 0.231], ["C", "2i", 0.4541, 0.3613, 0.3612], ["Br", "2i", 0.1962, 0.3739, 0.8962], ["Br", "2i", 0.2759, 0.8637, 0.9116], ["Br", "2i", 0.266, 0.8506, 0.2644]], "relaxed_in": "r²SCAN+rVV10", "starting_structure": "a measured one from the Crystallography Open Database"}, "ground_state": {"method": "r²SCAN+rVV10", "program": "dft", "energy_above_hull_meV_per_atom": 60, "magnetic_order": "none"}, "notes_on_the_results": {"notes": ["Holes, whose edge lies at Γ: 6.59 mₑ at 4° from [1−10], 23.0 at 11° from [110] and 670 normal to the ab plane, with a harmonic mean of 15.2. Their density-of-states mass, with all bands and valleys, is 12.0 mₑ. At the edge's own wavevector, the next band lies 0.09 eV lower. Among the states within 0.1 eV of the edge, that vertical distance falls to zero."]}, "run_times": {"this_property": ["r²SCAN+rVV10 single point with band energies, 5 runs (46 atoms, 24 k-points): from 23 s (bands at 53 k-points) to 42 s (bands at 245 k-points) on 16 vCPUs (AMD EPYC), summing to 2.9 min.", "BoltzTraP2, band interpolation and Boltzmann transport (46 atoms, 9 bands, 529 irreducible k-points): 6 s on 4 vCPUs (Intel Xeon).", "Together these used 46 vCPU-minutes."]}}